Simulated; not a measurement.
{"formula": "BAs", "space_group": "F-43m", "property": "the optical frequencies, with the atoms that move in each", "method": {"name": "lattice dynamics at Γ, starting from the crystal as relaxed in HSE06+D3", "program": "our DFT code", "run_in": "HSE06+D3", "as_run": ["Our DFT code calculated the vibrations at Γ by perturbation theory in HSE06+D3, for the relaxed crystal."], "in_general": "The harmonic frequencies at the zone centre of the primitive cell are calculated in the ground state's own method and magnetic order, for a metal or an insulator. They leave out the longitudinal shift, anharmonicity and the rest of the zone, so they can't show that a crystal is stable. Against 15 or more crystals' measurements, r²SCAN's and HSE06's highest frequency was typically 2 or 3% off, more if soft. Our DFT code gives the force constants, or VASP the forces on displaced atoms, from which our own scripts take them. The scripts impose the crystal's symmetry and the acoustic sum rule, and find the modes."}, "notes": ["Our DFT code calculated the vibrations at Γ by perturbation theory in HSE06+D3, for the relaxed crystal."], "structure": {"cell": {"a": 4.724}, "sites": [["B", "4a", 0, 0, 0], ["As", "4c", 0.25, 0.25, 0.25]], "relaxed_in": "HSE06+D3", "starting_structure": "a measured one from the Crystallography Open Database"}, "values": {"lowest_optical_vibration_at_Γ_in_cm⁻¹": 739, "highest_vibration_at_Γ_without_the_longitudinal_shift_in_cm⁻¹": 739}, "notes_on_the_results": {"notes": ["Optical vibrations at Γ in cm⁻¹: 739 (×3). Its kinetic energy is 87% B and 13% As. In a polar crystal these are the transverse frequencies.", "Each element's frequency in cm⁻¹, if one of its atoms moved in every primitive cell, all in step, with the other atoms held, as a root mean square over sites and directions: B 691 and As 263. That leaves out the forces between an atom and its own copies, the nearest 3.3 Å away, so an atom that moved alone could be far faster. The root mean square of all the frequencies at Γ, with the three acoustic ones as zero, is 523 cm⁻¹."]}, "run_times": {"this_calculation": ["Our DFT code, HSE06+D3 DFPT Γ-point phonons with their ground state (2 atoms, 7×7×7 k-mesh): 12 s on 16 vCPUs (Intel Xeon)."]}}